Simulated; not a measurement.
{"series": "Dopants on 6.25% of the Ga sites of InGaZnO₄ (7.7×10²⁰ cm⁻³)", "what_changes": "the dopant", "about": "These values are gathered from the members' own records, and the series may have further members that aren't given here. A pair of members is compared in the methods that have both. The methods disagree on it if two put it in opposite orders, each by more than any stated margin, and it's otherwise too close to tell if one is within that margin. Signs are counted likewise. A percentage is null where the mean size is within the margin. Agreement between methods doesn't show that they're right.", "quantities": [{"quantity": "free electrons for each dopant, with holes negative", "methods_and_checks": ["Plane-wave PAW calculations in VASP 6.6.1 (our patched build) of ordered supercells with the undoped lattice, on r²SCAN's structures (with rVV10 in a layered host), with no spin–orbit coupling. Our own script unfolds their bands onto the host's."], "members": [{"member": "B", "note": "In r²SCAN, TASK and LAK a band edge isn't well defined.", "r²SCAN": 0.0, "TASK": 0.0, "LAK": 0.0}, {"member": "Al", "r²SCAN": 0.0, "TASK": 0.0, "LAK": 0.0}, {"member": "Si", "r²SCAN": 1.0, "TASK": 1.0, "LAK": 1.0}, {"member": "Sc", "r²SCAN": 0.0, "TASK": 0.0, "LAK": 0.0}, {"member": "Ti", "note": "In TASK its free carriers couldn't be counted reliably.", "r²SCAN": 1.0, "LAK": 1.0}, {"member": "Ge", "r²SCAN": 1.0, "TASK": 1.0, "LAK": 1.0}, {"member": "Y", "r²SCAN": 0.0, "TASK": 0.0, "LAK": 0.0}, {"member": "Zr", "r²SCAN": 1.0, "TASK": 1.0, "LAK": 1.0}, {"member": "Nb", "note": "It lowers its site's symmetry to the point group m. Another site or form lies close, and the other methods might prefer it. In r²SCAN, TASK and LAK it has a moment.", "r²SCAN": 1.0, "TASK": 1.0, "LAK": 1.0}, {"member": "Sn", "r²SCAN": 1.0, "TASK": 1.0, "LAK": 1.0}, {"member": "Sb", "note": "Another site or form lies close, and the other methods might prefer it. In r²SCAN, TASK and LAK a band edge isn't well defined.", "r²SCAN": 0.0, "TASK": 0.0, "LAK": 0.0}, {"member": "La", "r²SCAN": 0.0, "TASK": 0.0, "LAK": 0.0}, {"member": "Ce", "note": "In r²SCAN, TASK and LAK it has a moment. In r²SCAN, TASK and LAK its carriers are neither clearly free nor clearly bound. In TASK and LAK a band edge isn't well defined."}, {"member": "Lu", "r²SCAN": 0.0, "TASK": 0.0, "LAK": 0.0}, {"member": "Hf", "r²SCAN": 1.0, "TASK": 1.0, "LAK": 1.0}, {"member": "Ta", "r²SCAN": 2.0, "TASK": 2.0, "LAK": 2.0}, {"member": "W", "note": "Another site or form lies close, and the other methods might prefer it. In r²SCAN, TASK and LAK it has a moment.", "r²SCAN": 1.0, "TASK": 1.0, "LAK": 1.0}, {"member": "Tl", "r²SCAN": 0.0, "TASK": 0.0, "LAK": 0.0}, {"member": "Pb", "note": "In r²SCAN, TASK and LAK it has a moment. In r²SCAN its carriers are neither clearly free nor clearly bound. In r²SCAN, TASK and LAK a band edge isn't well defined.", "TASK": 0.0, "LAK": 0.0}], "agreement": {"margin": 0.15, "all methods": {"on_each_member's_sign": {"agree": 9, "disagree": 0, "too_close_to_tell": 9}, "on_each_pair's_order": {"agree": 88, "disagree": 0, "too_close_to_tell": 64}}, "r²SCAN against LAK": {"on_each_member's_sign": {"agree": 9, "disagree": 0, "too_close_to_tell": 8}, "on_each_pair's_order": {"agree": 80, "disagree": 0, "too_close_to_tell": 56}, "mean_difference": 0.0, "mean_absolute_difference_as_percent_of_the_mean_size": 0.0, "mean_absolute_difference_in_changes_between_members_as_percent_of_their_mean_size": 0.0}, "TASK against LAK": {"on_each_member's_sign": {"agree": 8, "disagree": 0, "too_close_to_tell": 9}, "on_each_pair's_order": {"agree": 79, "disagree": 0, "too_close_to_tell": 57}, "mean_difference": 0.0, "mean_absolute_difference_as_percent_of_the_mean_size": 0.0, "mean_absolute_difference_in_changes_between_members_as_percent_of_their_mean_size": 0.0}}}, {"quantity": "the gap between the cell's own filled and empty bands, at the undoped lattice, in eV", "methods_and_checks": ["Plane-wave PAW calculations in VASP 6.6.1 (our patched build) of ordered supercells with the undoped lattice, on r²SCAN's structures (with rVV10 in a layered host), with no spin–orbit coupling. Our own script unfolds their bands onto the host's. It's over the k-points that were run, and counts the dopant's own bands. It's negative where they overlap, and isn't given where the carriers are clearly free or a band is partly filled. "], "members": [{"member": "B", "note": "In r²SCAN, TASK and LAK a band edge isn't well defined.", "r²SCAN": 1.471, "TASK": 2.331, "LAK": 1.681}, {"member": "Al", "r²SCAN": 1.777, "TASK": 2.706, "LAK": 2.009}, {"member": "Sc", "r²SCAN": 1.823, "TASK": 2.749, "LAK": 2.052}, {"member": "Ti", "note": "In TASK its free carriers couldn't be counted reliably."}, {"member": "Y", "r²SCAN": 1.816, "TASK": 2.741, "LAK": 2.049}, {"member": "Nb", "note": "It lowers its site's symmetry to the point group m. Another site or form lies close, and the other methods might prefer it. In r²SCAN, TASK and LAK it has a moment."}, {"member": "Sb", "note": "Another site or form lies close, and the other methods might prefer it. In r²SCAN, TASK and LAK a band edge isn't well defined.", "r²SCAN": 0.794, "TASK": 1.181, "LAK": 0.854}, {"member": "La", "r²SCAN": 1.826, "TASK": 2.746, "LAK": 2.06}, {"member": "Ce", "note": "In r²SCAN, TASK and LAK it has a moment. In r²SCAN, TASK and LAK its carriers are neither clearly free nor clearly bound. In TASK and LAK a band edge isn't well defined."}, {"member": "Lu", "r²SCAN": 1.807, "TASK": 2.733, "LAK": 2.038}, {"member": "W", "note": "Another site or form lies close, and the other methods might prefer it. In r²SCAN, TASK and LAK it has a moment."}, {"member": "Tl", "r²SCAN": 1.629, "TASK": 2.457, "LAK": 1.85}, {"member": "Pb", "note": "In r²SCAN, TASK and LAK it has a moment. In r²SCAN its carriers are neither clearly free nor clearly bound. In r²SCAN, TASK and LAK a band edge isn't well defined.", "r²SCAN": -0.061, "TASK": 0.425, "LAK": 0.202}], "agreement": {"margin": 0.01, "all methods": {"on_each_member's_sign": {"agree": 8, "disagree": 1}, "on_each_pair's_order": {"agree": 32, "disagree": 0, "too_close_to_tell": 4}}, "TASK against r²SCAN": {"on_each_member's_sign": {"agree": 8, "disagree": 1}, "on_each_pair's_order": {"agree": 32, "disagree": 0, "too_close_to_tell": 4}, "mean_difference": 0.799, "mean_absolute_difference_as_percent_of_the_mean_size": 55.3, "mean_absolute_difference_in_changes_between_members_as_percent_of_their_mean_size": 32.6}, "LAK against r²SCAN": {"on_each_member's_sign": {"agree": 8, "disagree": 1}, "on_each_pair's_order": {"agree": 32, "disagree": 0, "too_close_to_tell": 4}, "mean_difference": 0.213, "mean_absolute_difference_as_percent_of_the_mean_size": 14.7, "mean_absolute_difference_in_changes_between_members_as_percent_of_their_mean_size": 7.9}}}, {"quantity": "the change in the gap between the host's band edges, at the undoped lattice, in eV", "methods_and_checks": ["Plane-wave PAW calculations in VASP 6.6.1 (our patched build) of ordered supercells with the undoped lattice, on r²SCAN's structures (with rVV10 in a layered host), with no spin–orbit coupling. Our own script unfolds their bands onto the host's. None of these functionals has the carriers' dynamical screening, which narrows a real doped crystal's gap, and only the hybrid has part of their exchange. The gap's narrowing by carriers missed our check: for Si in β-Ga₂O₃ and Zn in GaAs, HSE06 gave only about 12% of that inferred from measurements, and the meta-GGAs about 5%. For 11 isovalent dopants in tetrahedral hosts and In₂O₃, HSE06's change of gap, with the lattice free, always had the measured sign, and a median error of 0.02 eV, or 18% (15 to 34% in the meta-GGAs). It missed our check on the differences between one host's dopants. The array's shape matters. For 147 dopants in two shapes of cell, scaled to one concentration, r²SCAN's change of gap differed by a median of 0.012 eV (28% of it), and for one in ten by over 0.04 eV, or more than its own size. The edges are the host's own, at 0.33 of the way from Γ to Z and at Γ, and each is the mean of any states that the dopant splits, at one k-point of the cell. Its own states, a split-off one or another valley may lie further into the gap."], "members": [{"member": "B", "note": "In r²SCAN, TASK and LAK a band edge isn't well defined."}, {"member": "Al", "r²SCAN": 0.032, "TASK": 0.034, "LAK": 0.031}, {"member": "Si", "r²SCAN": -0.002, "TASK": -0.023, "LAK": 0.003}, {"member": "Sc", "r²SCAN": 0.077, "TASK": 0.077, "LAK": 0.075}, {"member": "Ti", "note": "In TASK its free carriers couldn't be counted reliably.", "r²SCAN": 0.073, "TASK": 0.05, "LAK": 0.078}, {"member": "Ge", "r²SCAN": -0.054, "TASK": -0.086, "LAK": -0.046}, {"member": "Y", "r²SCAN": 0.071, "TASK": 0.069, "LAK": 0.07}, {"member": "Zr", "r²SCAN": 0.061, "TASK": 0.037, "LAK": 0.069}, {"member": "Nb", "note": "It lowers its site's symmetry to the point group m. Another site or form lies close, and the other methods might prefer it. In r²SCAN, TASK and LAK it has a moment.", "r²SCAN": 0.054, "TASK": 0.033, "LAK": 0.067}, {"member": "Sn", "r²SCAN": -0.095, "TASK": -0.151, "LAK": -0.085}, {"member": "Sb", "note": "Another site or form lies close, and the other methods might prefer it. In r²SCAN, TASK and LAK a band edge isn't well defined."}, {"member": "La", "r²SCAN": 0.081, "TASK": 0.074, "LAK": 0.083}, {"member": "Ce", "note": "In r²SCAN, TASK and LAK it has a moment. In r²SCAN, TASK and LAK its carriers are neither clearly free nor clearly bound. In TASK and LAK a band edge isn't well defined.", "r²SCAN": 0.066}, {"member": "Lu", "r²SCAN": 0.062, "TASK": 0.06, "LAK": 0.06}, {"member": "Hf", "r²SCAN": 0.047, "TASK": 0.024, "LAK": 0.054}, {"member": "Ta", "r²SCAN": 0.018, "TASK": -0.025, "LAK": 0.031}, {"member": "W", "note": "Another site or form lies close, and the other methods might prefer it. In r²SCAN, TASK and LAK it has a moment.", "r²SCAN": 0.035, "TASK": 0.01, "LAK": 0.043}, {"member": "Tl", "r²SCAN": -0.117, "TASK": -0.215, "LAK": -0.128}, {"member": "Pb", "note": "In r²SCAN, TASK and LAK it has a moment. In r²SCAN its carriers are neither clearly free nor clearly bound. In r²SCAN, TASK and LAK a band edge isn't well defined."}], "agreement": {"margin": 0.01, "all methods": {"on_each_member's_sign": {"agree": 12, "disagree": 1, "too_close_to_tell": 2}, "on_each_pair's_order": {"agree": 81, "disagree": 1, "too_close_to_tell": 23}}, "TASK against r²SCAN": {"on_each_member's_sign": {"agree": 12, "disagree": 1, "too_close_to_tell": 2}, "on_each_pair's_order": {"agree": 87, "disagree": 0, "too_close_to_tell": 18}, "mean_difference": -0.025, "mean_absolute_difference_as_percent_of_the_mean_size": 43.1, "mean_absolute_difference_in_changes_between_members_as_percent_of_their_mean_size": 40.0}, "LAK against r²SCAN": {"on_each_member's_sign": {"agree": 14, "disagree": 0, "too_close_to_tell": 1}, "on_each_pair's_order": {"agree": 86, "disagree": 0, "too_close_to_tell": 19}, "mean_difference": 0.00413, "mean_absolute_difference_as_percent_of_the_mean_size": 10.9, "mean_absolute_difference_in_changes_between_members_as_percent_of_their_mean_size": 11.1}}}, {"quantity": "the change in the gap once the lattice is free, in eV", "methods_and_checks": ["Plane-wave PAW calculations in VASP 6.6.1 (our patched build) of ordered supercells with the undoped lattice, on r²SCAN's structures (with rVV10 in a layered host), with no spin–orbit coupling. Our own script unfolds their bands onto the host's. None of these functionals has the carriers' dynamical screening, which narrows a real doped crystal's gap, and only the hybrid has part of their exchange. The gap's narrowing by carriers missed our check: for Si in β-Ga₂O₃ and Zn in GaAs, HSE06 gave only about 12% of that inferred from measurements, and the meta-GGAs about 5%. For 11 isovalent dopants in tetrahedral hosts and In₂O₃, HSE06's change of gap, with the lattice free, always had the measured sign, and a median error of 0.02 eV, or 18% (15 to 34% in the meta-GGAs). It missed our check on the differences between one host's dopants. The array's shape matters. For 147 dopants in two shapes of cell, scaled to one concentration, r²SCAN's change of gap differed by a median of 0.012 eV (28% of it), and for one in ten by over 0.04 eV, or more than its own size. The edges are the host's own, at 0.33 of the way from Γ to Z and at Γ, and each is the mean of any states that the dopant splits, at one k-point of the cell. Its own states, a split-off one or another valley may lie further into the gap. To that is added the undoped host's change of gap, in r²SCAN, under the strain that would free the doped cell."], "members": [{"member": "B", "note": "In r²SCAN, TASK and LAK a band edge isn't well defined."}, {"member": "Al", "r²SCAN": 0.042, "TASK": 0.044, "LAK": 0.04}, {"member": "Si", "r²SCAN": 0.005, "TASK": -0.016, "LAK": 0.01}, {"member": "Sc", "r²SCAN": 0.058, "TASK": 0.058, "LAK": 0.056}, {"member": "Ti", "note": "In TASK its free carriers couldn't be counted reliably.", "r²SCAN": 0.054, "TASK": 0.031, "LAK": 0.059}, {"member": "Ge", "r²SCAN": -0.063, "TASK": -0.094, "LAK": -0.055}, {"member": "Y", "r²SCAN": 0.031, "TASK": 0.03, "LAK": 0.031}, {"member": "Zr", "r²SCAN": 0.02, "TASK": -0.003, "LAK": 0.028}, {"member": "Nb", "note": "It lowers its site's symmetry to the point group m. Another site or form lies close, and the other methods might prefer it. In r²SCAN, TASK and LAK it has a moment.", "r²SCAN": 0.018, "TASK": -0.003, "LAK": 0.031}, {"member": "Sn", "r²SCAN": -0.129, "TASK": -0.184, "LAK": -0.119}, {"member": "Sb", "note": "Another site or form lies close, and the other methods might prefer it. In r²SCAN, TASK and LAK a band edge isn't well defined."}, {"member": "La", "r²SCAN": 0.023, "TASK": 0.016, "LAK": 0.025}, {"member": "Ce", "note": "In r²SCAN, TASK and LAK it has a moment. In r²SCAN, TASK and LAK its carriers are neither clearly free nor clearly bound. In TASK and LAK a band edge isn't well defined.", "r²SCAN": 0.012}, {"member": "Lu", "r²SCAN": 0.031, "TASK": 0.03, "LAK": 0.029}, {"member": "Hf", "r²SCAN": 0.01, "TASK": -0.013, "LAK": 0.017}, {"member": "Ta", "r²SCAN": -0.028, "TASK": -0.071, "LAK": -0.015}, {"member": "W", "note": "Another site or form lies close, and the other methods might prefer it. In r²SCAN, TASK and LAK it has a moment.", "r²SCAN": 0.002, "TASK": -0.023, "LAK": 0.01}, {"member": "Tl", "r²SCAN": -0.15, "TASK": -0.247, "LAK": -0.161}, {"member": "Pb", "note": "In r²SCAN, TASK and LAK it has a moment. In r²SCAN its carriers are neither clearly free nor clearly bound. In r²SCAN, TASK and LAK a band edge isn't well defined."}], "agreement": {"margin": 0.01, "all methods": {"on_each_member's_sign": {"agree": 10, "disagree": 1, "too_close_to_tell": 4}, "on_each_pair's_order": {"agree": 83, "disagree": 1, "too_close_to_tell": 21}}, "TASK against r²SCAN": {"on_each_member's_sign": {"agree": 10, "disagree": 0, "too_close_to_tell": 5}, "on_each_pair's_order": {"agree": 90, "disagree": 1, "too_close_to_tell": 14}, "mean_difference": -0.0246, "mean_absolute_difference_as_percent_of_the_mean_size": 56.2, "mean_absolute_difference_in_changes_between_members_as_percent_of_their_mean_size": 41.0}, "LAK against r²SCAN": {"on_each_member's_sign": {"agree": 12, "disagree": 0, "too_close_to_tell": 3}, "on_each_pair's_order": {"agree": 86, "disagree": 0, "too_close_to_tell": 19}, "mean_difference": 0.00413, "mean_absolute_difference_as_percent_of_the_mean_size": 14.5, "mean_absolute_difference_in_changes_between_members_as_percent_of_their_mean_size": 11.5}}}, {"quantity": "the lattice's mean linear strain over the dopants' density, in Å³", "methods_and_checks": [{"for": ["B", "Al", "Si", "Sc", "Ti", "Ge", "Y", "Zr", "Nb", "Sn", "Sb", "La", "Lu", "Hf", "Ta", "W", "Tl", "Pb"], "about": "r²SCAN in VASP 6.6.1 (our patched build): the stress of an ordered supercell, relaxed at the undoped lattice, over the host's stiffness. Against measured lattices, for 17 dopants in Si, Ge, diamond, GaAs, GaSb and two oxides, the median error in the strain over the dopants' density was 0.25 Å³, or 9%, with every sign right, which passed our check. In those oxides, Nb's in SrTiO₃ was 1% too large, and Sn's in In₂O₃ 37% too small. It has no layered host."}, {"for": ["Ce"], "about": "r²SCAN in VASP 6.6.1 (our patched build): the stress of an ordered supercell, relaxed at the undoped lattice, over the host's stiffness. Against measured lattices, for 17 dopants in Si, Ge, diamond, GaAs, GaSb and two oxides, the median error in the strain over the dopants' density was 0.25 Å³, or 9%, with every sign right, which passed our check. In those oxides, Nb's in SrTiO₃ was 1% too large, and Sn's in In₂O₃ 37% too small. It has no layered host. "}], "members": [{"member": "B", "note": "In r²SCAN, TASK and LAK a band edge isn't well defined.", "r²SCAN": -3.86}, {"member": "Al", "r²SCAN": -1.24}, {"member": "Si", "r²SCAN": -0.53}, {"member": "Sc", "r²SCAN": 2.05}, {"member": "Ti", "note": "In TASK its free carriers couldn't be counted reliably.", "r²SCAN": 2.23}, {"member": "Ge", "r²SCAN": 1.24}, {"member": "Y", "r²SCAN": 4.37}, {"member": "Zr", "r²SCAN": 4.61}, {"member": "Nb", "note": "It lowers its site's symmetry to the point group m. Another site or form lies close, and the other methods might prefer it. In r²SCAN, TASK and LAK it has a moment.", "r²SCAN": 4.17}, {"member": "Sn", "r²SCAN": 4.06}, {"member": "Sb", "note": "Another site or form lies close, and the other methods might prefer it. In r²SCAN, TASK and LAK a band edge isn't well defined.", "r²SCAN": 4.66}, {"member": "La", "r²SCAN": 6.46}, {"member": "Ce", "note": "In r²SCAN, TASK and LAK it has a moment. In r²SCAN, TASK and LAK its carriers are neither clearly free nor clearly bound. In TASK and LAK a band edge isn't well defined.", "r²SCAN": 6.15}, {"member": "Lu", "r²SCAN": 3.35}, {"member": "Hf", "r²SCAN": 4.22}, {"member": "Ta", "r²SCAN": 5.68}, {"member": "W", "note": "Another site or form lies close, and the other methods might prefer it. In r²SCAN, TASK and LAK it has a moment.", "r²SCAN": 3.93}, {"member": "Tl", "r²SCAN": 4.12}, {"member": "Pb", "note": "In r²SCAN, TASK and LAK it has a moment. In r²SCAN its carriers are neither clearly free nor clearly bound. In r²SCAN, TASK and LAK a band edge isn't well defined.", "r²SCAN": 5.21}]}, {"quantity": "the scattering potential for electrons, in eV Å³", "methods_and_checks": ["Plane-wave PAW calculations in VASP 6.6.1 (our patched build) of ordered supercells with the undoped lattice, on r²SCAN's structures (with rVV10 in a layered host), with no spin–orbit coupling. Our own script unfolds their bands onto the host's. The array folds host states near the conduction edge onto each other, and the dopant's self-consistent potential mixes them. The scattering potential is the root-mean-square matrix element between those that first become nearly level, about 1.09 eV from the edge and 0.60 Å⁻¹ apart, times the cell's volume. Where a second band is nearly level at the same wavevector, the mean includes the element with it too, which may be zero by symmetry. In the Born approximation the rate of scattering between them goes as its square. It isn't a mobility, and says nothing of scattering between other states. It's left out where the dopant mixes them strongly with further levels. It hasn't been checked against measurements."], "members": [{"member": "B", "note": "In r²SCAN, TASK and LAK a band edge isn't well defined.", "r²SCAN": 22.0, "TASK": 20.0, "LAK": 22.0}, {"member": "Al", "r²SCAN": 34.0, "TASK": 41.0, "LAK": 35.0}, {"member": "Si", "r²SCAN": 9.0, "TASK": 8.0, "LAK": 8.0}, {"member": "Sc", "r²SCAN": 56.0, "TASK": 64.0, "LAK": 54.0}, {"member": "Ti", "note": "In TASK its free carriers couldn't be counted reliably.", "r²SCAN": 69.0, "TASK": 100.0, "LAK": 67.0}, {"member": "Ge", "r²SCAN": 66.0, "TASK": 85.0, "LAK": 66.0}, {"member": "Y", "r²SCAN": 47.0, "TASK": 57.0, "LAK": 45.0}, {"member": "Zr", "r²SCAN": 38.0, "TASK": 43.0, "LAK": 36.0}, {"member": "Nb", "note": "It lowers its site's symmetry to the point group m. Another site or form lies close, and the other methods might prefer it. In r²SCAN, TASK and LAK it has a moment.", "r²SCAN": 42.0, "TASK": 51.0, "LAK": 45.0}, {"member": "Sn", "r²SCAN": 140.0, "TASK": 190.0, "LAK": 140.0}, {"member": "La", "r²SCAN": 45.0, "TASK": 54.0, "LAK": 44.0}, {"member": "Ce", "note": "In r²SCAN, TASK and LAK it has a moment. In r²SCAN, TASK and LAK its carriers are neither clearly free nor clearly bound. In TASK and LAK a band edge isn't well defined.", "r²SCAN": 78.0}, {"member": "Lu", "r²SCAN": 41.0, "TASK": 49.0, "LAK": 39.0}, {"member": "Hf", "r²SCAN": 31.0, "TASK": 34.0, "LAK": 28.0}, {"member": "Ta", "r²SCAN": 28.0, "TASK": 28.0, "LAK": 25.0}, {"member": "W", "note": "Another site or form lies close, and the other methods might prefer it. In r²SCAN, TASK and LAK it has a moment.", "r²SCAN": 36.0, "TASK": 45.0, "LAK": 33.0}, {"member": "Tl", "r²SCAN": 190.0, "LAK": 220.0}], "agreement": {"margin": 10.0, "all methods": {"on_each_member's_sign": {"agree": 15, "disagree": 0, "too_close_to_tell": 1}, "on_each_pair's_order": {"agree": 85, "disagree": 0, "too_close_to_tell": 35}}, "LAK against r²SCAN": {"on_each_member's_sign": {"agree": 15, "disagree": 0, "too_close_to_tell": 1}, "on_each_pair's_order": {"agree": 85, "disagree": 0, "too_close_to_tell": 35}, "mean_difference": 0.812, "mean_absolute_difference_as_percent_of_the_mean_size": 6.2, "mean_absolute_difference_in_changes_between_members_as_percent_of_their_mean_size": 12.6}, "TASK against r²SCAN": {"on_each_member's_sign": {"agree": 14, "disagree": 0, "too_close_to_tell": 1}, "on_each_pair's_order": {"agree": 73, "disagree": 0, "too_close_to_tell": 32}, "mean_difference": 11.0, "mean_absolute_difference_as_percent_of_the_mean_size": 24.3, "mean_absolute_difference_in_changes_between_members_as_percent_of_their_mean_size": 44.9}}}, {"quantity": "the Fermi level's depth into the conduction band, in eV", "methods_and_checks": ["Plane-wave PAW calculations in VASP 6.6.1 (our patched build) of ordered supercells with the undoped lattice, on r²SCAN's structures (with rVV10 in a layered host), with no spin–orbit coupling. Our own script unfolds their bands onto the host's. The rise of the absorption edge, or of the Fermi level over the valence edge, missed our check: for 10 donors in oxides and GaN, HSE06's was always above the measured one, by a median of 0.24 eV, or 82%, and the meta-GGAs' by 0.23 to 0.29 eV. It had the right order in 39 of the 41 pairs of one lab's samples that differ by over 0.05 eV. Between two shapes of cell, for 120 donors and acceptors in r²SCAN, the dopant's effect on the Fermi level differed by a median of 0.006 eV (2% of its depth), and for one in ten by over 0.04 eV (9%). Its effect on the mass differed by under 4% of the mass for nine in ten."], "members": [{"member": "Si", "r²SCAN": 1.0, "TASK": 0.921, "LAK": 0.971}, {"member": "Ti", "note": "In TASK its free carriers couldn't be counted reliably.", "r²SCAN": 0.965, "LAK": 0.937}, {"member": "Ge", "r²SCAN": 1.004, "TASK": 0.922, "LAK": 0.974}, {"member": "Zr", "r²SCAN": 0.97, "TASK": 0.898, "LAK": 0.942}, {"member": "Nb", "note": "It lowers its site's symmetry to the point group m. Another site or form lies close, and the other methods might prefer it. In r²SCAN, TASK and LAK it has a moment.", "TASK": 0.897, "LAK": 0.942}, {"member": "Sn", "r²SCAN": 0.98, "TASK": 0.878, "LAK": 0.95}, {"member": "Hf", "r²SCAN": 0.977, "TASK": 0.903, "LAK": 0.949}, {"member": "Ta", "r²SCAN": 1.382, "TASK": 1.295, "LAK": 1.351}, {"member": "W", "note": "Another site or form lies close, and the other methods might prefer it. In r²SCAN, TASK and LAK it has a moment.", "r²SCAN": 0.98, "TASK": 0.904, "LAK": 0.951}], "agreement": {"margin": 0.03, "all methods": {"on_each_member's_sign": {"agree": 9, "disagree": 0}, "on_each_pair's_order": {"agree": 10, "disagree": 0, "too_close_to_tell": 25}}, "r²SCAN against LAK": {"on_each_member's_sign": {"agree": 8, "disagree": 0}, "on_each_pair's_order": {"agree": 10, "disagree": 0, "too_close_to_tell": 18}, "mean_difference": 0.0291, "mean_absolute_difference_as_percent_of_the_mean_size": 2.9, "mean_absolute_difference_in_changes_between_members_as_percent_of_their_mean_size": 1.2}, "TASK against LAK": {"on_each_member's_sign": {"agree": 8, "disagree": 0}, "on_each_pair's_order": {"agree": 7, "disagree": 0, "too_close_to_tell": 21}, "mean_difference": -0.0515, "mean_absolute_difference_as_percent_of_the_mean_size": 5.1, "mean_absolute_difference_in_changes_between_members_as_percent_of_their_mean_size": 8.8}}}, {"quantity": "the electrons' optical mass, in free electron masses", "methods_and_checks": ["Plane-wave PAW calculations in VASP 6.6.1 (our patched build) of ordered supercells with the undoped lattice, on r²SCAN's structures (with rVV10 in a layered host), with no spin–orbit coupling. Our own script unfolds their bands onto the host's. The masses missed our check against measured plasma energies: for 10 pairs of host and dopant, HSE06's median error was 32%, and the meta-GGAs' 19 to 34%. In HSE06, Mo in In₂O₃ got no mass, and counts as a miss. P in Ge was within 1%, Sn in In₂O₃ about 10% too light, C in GaAs 45% too heavy, and Nb in SrTiO₃ 65% too light. Two labs' masses for Al in ZnO themselves differ by a factor of 1.8. Between two shapes of cell, for 120 donors and acceptors in r²SCAN, the dopant's effect on the Fermi level differed by a median of 0.006 eV (2% of its depth), and for one in ten by over 0.04 eV (9%). Its effect on the mass differed by under 4% of the mass for nine in ten."], "members": [{"member": "Si", "r²SCAN": 0.391, "TASK": 0.4, "LAK": 0.394}, {"member": "Ti", "note": "In TASK its free carriers couldn't be counted reliably.", "r²SCAN": 0.404, "LAK": 0.409}, {"member": "Ge", "r²SCAN": 0.387, "TASK": 0.396, "LAK": 0.39}, {"member": "Zr", "r²SCAN": 0.398, "TASK": 0.407, "LAK": 0.401}, {"member": "Nb", "note": "It lowers its site's symmetry to the point group m. Another site or form lies close, and the other methods might prefer it. In r²SCAN, TASK and LAK it has a moment.", "TASK": 0.409, "LAK": 0.404}, {"member": "Sn", "r²SCAN": 0.39, "TASK": 0.402, "LAK": 0.393}, {"member": "Hf", "r²SCAN": 0.396, "TASK": 0.405, "LAK": 0.4}, {"member": "Ta", "r²SCAN": 0.507, "TASK": 0.531, "LAK": 0.507}, {"member": "W", "note": "Another site or form lies close, and the other methods might prefer it. In r²SCAN, TASK and LAK it has a moment.", "r²SCAN": 0.397, "TASK": 0.408, "LAK": 0.4}], "agreement": {"margin": 0.04, "all methods": {"on_each_member's_sign": {"agree": 9, "disagree": 0}, "on_each_pair's_order": {"agree": 8, "disagree": 0, "too_close_to_tell": 27}}, "r²SCAN against LAK": {"on_each_member's_sign": {"agree": 8, "disagree": 0}, "on_each_pair's_order": {"agree": 7, "disagree": 0, "too_close_to_tell": 21}, "mean_difference": -0.003, "mean_absolute_difference_as_percent_of_the_mean_size": 0.7, "mean_absolute_difference_in_changes_between_members_as_percent_of_their_mean_size": null}, "TASK against LAK": {"on_each_member's_sign": {"agree": 8, "disagree": 0}, "on_each_pair's_order": {"agree": 7, "disagree": 0, "too_close_to_tell": 21}, "mean_difference": 0.00862, "mean_absolute_difference_as_percent_of_the_mean_size": 2.1, "mean_absolute_difference_in_changes_between_members_as_percent_of_their_mean_size": null}}}, {"quantity": "the electrons' optical mass over that of the undoped host's rigid bands with as many, less one, in %", "methods_and_checks": ["Plane-wave PAW calculations in VASP 6.6.1 (our patched build) of ordered supercells with the undoped lattice, on r²SCAN's structures (with rVV10 in a layered host), with no spin–orbit coupling. Our own script unfolds their bands onto the host's. Between two shapes of cell, for 120 donors and acceptors in r²SCAN, the dopant's effect on the Fermi level differed by a median of 0.006 eV (2% of its depth), and for one in ten by over 0.04 eV (9%). Its effect on the mass differed by under 4% of the mass for nine in ten."], "members": [{"member": "Si", "r²SCAN": 0.0, "TASK": 0.0, "LAK": 0.0}, {"member": "Ti", "note": "In TASK its free carriers couldn't be counted reliably.", "r²SCAN": 3.0, "LAK": 4.0}, {"member": "Ge", "r²SCAN": -1.0, "TASK": -1.0, "LAK": -1.0}, {"member": "Zr", "r²SCAN": 2.0, "TASK": 1.0, "LAK": 2.0}, {"member": "Nb", "note": "It lowers its site's symmetry to the point group m. Another site or form lies close, and the other methods might prefer it. In r²SCAN, TASK and LAK it has a moment.", "TASK": 2.0, "LAK": 3.0}, {"member": "Sn", "r²SCAN": 0.0, "TASK": 0.0, "LAK": 0.0}, {"member": "Hf", "r²SCAN": 2.0, "TASK": 1.0, "LAK": 2.0}, {"member": "Ta", "r²SCAN": 2.0, "TASK": 5.0, "LAK": 3.0}, {"member": "W", "note": "Another site or form lies close, and the other methods might prefer it. In r²SCAN, TASK and LAK it has a moment.", "r²SCAN": 2.0, "TASK": 2.0, "LAK": 2.0}], "agreement": {"margin": 8.0, "all methods": {"on_each_member's_sign": {"agree": 0, "disagree": 0, "too_close_to_tell": 9}, "on_each_pair's_order": {"agree": 0, "disagree": 0, "too_close_to_tell": 35}}, "r²SCAN against LAK": {"on_each_member's_sign": {"agree": 0, "disagree": 0, "too_close_to_tell": 8}, "on_each_pair's_order": {"agree": 0, "disagree": 0, "too_close_to_tell": 28}, "mean_difference": -0.25, "mean_absolute_difference_as_percent_of_the_mean_size": null, "mean_absolute_difference_in_changes_between_members_as_percent_of_their_mean_size": null}, "TASK against LAK": {"on_each_member's_sign": {"agree": 0, "disagree": 0, "too_close_to_tell": 8}, "on_each_pair's_order": {"agree": 0, "disagree": 0, "too_close_to_tell": 28}, "mean_difference": -0.125, "mean_absolute_difference_as_percent_of_the_mean_size": null, "mean_absolute_difference_in_changes_between_members_as_percent_of_their_mean_size": null}}}, {"quantity": "the rise of the vertical absorption edge with electrons, at the undoped lattice, in eV", "methods_and_checks": ["Plane-wave PAW calculations in VASP 6.6.1 (our patched build) of ordered supercells with the undoped lattice, on r²SCAN's structures (with rVV10 in a layered host), with no spin–orbit coupling. Our own script unfolds their bands onto the host's. None of these functionals has the carriers' dynamical screening, which narrows a real doped crystal's gap, and only the hybrid has part of their exchange. The rise of the absorption edge, or of the Fermi level over the valence edge, missed our check: for 10 donors in oxides and GaN, HSE06's was always above the measured one, by a median of 0.24 eV, or 82%, and the meta-GGAs' by 0.23 to 0.29 eV. It had the right order in 39 of the 41 pairs of one lab's samples that differ by over 0.05 eV."], "members": [{"member": "Si", "r²SCAN": 0.999, "TASK": 0.901, "LAK": 0.976}, {"member": "Ti", "note": "In TASK its free carriers couldn't be counted reliably.", "r²SCAN": 1.04, "LAK": 1.017}, {"member": "Ge", "r²SCAN": 0.952, "TASK": 0.839, "LAK": 0.93}, {"member": "Zr", "r²SCAN": 1.033, "TASK": 0.937, "LAK": 1.013}, {"member": "Nb", "note": "It lowers its site's symmetry to the point group m. Another site or form lies close, and the other methods might prefer it. In r²SCAN, TASK and LAK it has a moment.", "TASK": 0.931, "LAK": 1.009}, {"member": "Sn", "r²SCAN": 0.886, "TASK": 0.73, "LAK": 0.867}, {"member": "Hf", "r²SCAN": 1.026, "TASK": 0.93, "LAK": 1.005}, {"member": "Ta", "r²SCAN": 1.419, "TASK": 1.297, "LAK": 1.401}, {"member": "W", "note": "Another site or form lies close, and the other methods might prefer it. In r²SCAN, TASK and LAK it has a moment.", "r²SCAN": 1.012, "TASK": 0.912, "LAK": 0.991}], "agreement": {"margin": 0.03, "all methods": {"on_each_member's_sign": {"agree": 9, "disagree": 0}, "on_each_pair's_order": {"agree": 23, "disagree": 0, "too_close_to_tell": 12}}, "r²SCAN against LAK": {"on_each_member's_sign": {"agree": 8, "disagree": 0}, "on_each_pair's_order": {"agree": 20, "disagree": 0, "too_close_to_tell": 8}, "mean_difference": 0.0209, "mean_absolute_difference_as_percent_of_the_mean_size": 2.0, "mean_absolute_difference_in_changes_between_members_as_percent_of_their_mean_size": 1.4}, "TASK against LAK": {"on_each_member's_sign": {"agree": 8, "disagree": 0}, "on_each_pair's_order": {"agree": 19, "disagree": 0, "too_close_to_tell": 9}, "mean_difference": -0.0894, "mean_absolute_difference_as_percent_of_the_mean_size": 8.7, "mean_absolute_difference_in_changes_between_members_as_percent_of_their_mean_size": 14.7}}}]}